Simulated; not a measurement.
{"material": "amorphous SiO₂/largely crystalline HfO₂ with an oxide layer of 75% Lu and 25% Ge", "family": "dipole layers between amorphous silica and largely crystalline hafnia", "design": {"dopant": "Ge", "codopant": "Lu", "share": 75}, "added_cations_1e14_per_cm2": {"Ge": 1.81, "Lu": 5.44}, "method": "Learned potentials made this structure. NEP89 quenched the two films, and PET-MAD relaxed them, and then, with every mass set to 25 u, melted the middle of the stack at 5000 K, held it at 3200 K for 4.5 ps, cooled it to 1400 K in 9 ps and then to 100 K, and relaxed it. r²SCAN at 500 eV (PAW, Γ point, dipole correction) then relaxed it for up to 12 steps, towards 0.12 eV/Å. Atoms tagged 0 stayed where the potentials put them, and those tagged 2 moved as one body. The undoped stacks' and crystalline oxides' values were calculated beforehand in the DFT code, with the same PAW files. A threshold shift is the vacuum step of a blank, which is the same stack with a layer of HfO₂, less this stack's.", "check_against_measurements": "This method missed its check: for six elements, differences between mean shifts were 0.32 V off, where 0.25 was allowed and predicting no change gives 0.44. That supports a large change's direction, and not its size. The other quantities are unchecked. No measured shift was compared for Ge. No measured shift was compared for Lu.", "limits": "There is no silicon channel, gate metal or fixed charge, and the layer was put at the interface by hand. The potentials have no explicit long-range electrostatics. PET-MAD's energies favour large dipoles more than r²SCAN's do, so it probably exaggerates differences between layers. The slab's free faces can set its gap. The melt's height is fixed by an assumed volume for each oxide, which the added thickness mostly repeats.", "note": "This is one small glass. Its step scatters from glass to glass by 0.6 to 1.2 V, depending on the layer, so only the mean of many is a prediction. A state's shares are as the DFT code divides it among the atoms, and another division would give other shares.", "zero_of_the_shifts": "The blank only adds HfO₂ to HfO₂, which should shift nothing, yet its vacuum step lies 0.26 ± 0.05 V from that of the stack with no layer, for an unknown cause. So the zero of these shifts is unsure by about that much, and those from the blank were mostly more negative than the measured ones. This layer's mean shift is negative from the blank and positive from the stack with no layer, so the calculation doesn't show which way it moves a threshold.", "threshold_shift_of_all_cells_V": {"mean": -0.256, "standard_error": 0.082, "cells": 127, "mean_from_the_stack_with_no_layer": 0.015}, "r2SCAN": {"vacuum_step_hafnia_less_silica_eV": -0.588, "slab_gap_eV": 3.747, "highest_filled_state_shares": {"O": 0.88, "Si": 0.01, "Hf": 0.01, "Ge": 0.0, "Lu": 0.1}, "lowest_empty_state_shares": {"O": 0.57, "Si": 0.02, "Hf": 0.11, "Ge": 0.18, "Lu": 0.12}, "threshold_shift_V": -0.296, "largest_force_left_eV_per_angstrom": 0.076, "dopants": {"Ge": {"effective_coordination_number": 3.95, "oxygen_bond_angstrom": 1.762, "share_of_its_oxygens_on_Si": 0.25, "share_of_its_oxygens_on_Hf": 0.38}, "Lu": {"effective_coordination_number": 4.51, "oxygen_bond_angstrom": 2.175, "share_of_its_oxygens_on_Si": 0.23, "share_of_its_oxygens_on_Hf": 0.55}}, "Si_O_Si_bridges": 45, "oxygens_on_one_Si": 6, "O_O_bonds": 0}, "structure_from_the_learned_potentials": {"cell_angstrom": [10.5, 10.5, 29.0], "elements": "O Si O O O O Si O O O Si O O Si O O Si Si Si O O Si O O O Si Si O Si O O O Si O O Si Si O O Si O Si O Si O O O O Si Si O O Si O O Si O O Si O O O O O O O Si O O O Si O O O Hf O O O O O Hf O O Hf O O Hf O O O Hf O O O Hf O O O Hf O Hf O O O O O O O O O O O Hf O O Hf Hf Hf O O Hf O O Hf Hf Hf Hf Hf Hf Hf O O O Hf Hf Hf O O O O O O Hf O O O Ge O O Lu Lu Lu O O O Lu Lu O Ge O Lu O O O O", "tags": "010010001011001101110100101100110100100110001000000100100001011101101111112212221112112212212112212111222112122222112122222121222111111121111212111111111111111111111", "positions_angstrom": [[7.891, 5.193, 6.362], [9.25, 2.034, 10.644], [6.822, 0.282, 8.092], [1.609, 0.13, 8.043], [2.156, 1.136, 10.156], [0.536, 1.276, 5.921], [8.693, 3.921, 7.027], [8.406, 7.182, 8.064], [3.183, 8.774, 12.27], [0.491, 7.145, 7.956], [8.822, 4.748, 10.1], [7.852, 1.821, 9.88], [2.058, 3.404, 5.413], [9.74, 7.282, 9.002], [9.748, 6.074, 10.1], [5.262, 9.655, 13.816], [4.563, 2.6, 8.301], [2.33, 7.575, 11.632], [3.735, 5.038, 11.724], [7.247, 4.884, 10.419], [5.439, 8.671, 7.796], [10.292, 8.529, 13.049], [3.94, 5.146, 5.274], [1.858, 6.798, 5.683], [3.49, 5.02, 10.087], [4.308, 0.776, 5.972], [6.289, 6.102, 10.846], [0.761, 7.738, 12.006], [6.03, 9.64, 8.946], [7.02, 7.79, 5.89], [2.987, 0.16, 14.283], [3.889, 0.784, 12.032], [7.302, 1.797, 8.358], [9.45, 8.569, 9.919], [4.41, 7.724, 5.528], [0.564, 7.515, 6.36], [8.164, 8.52, 10.959], [9.622, 7.086, 5.732], [4.414, 2.258, 5.224], [3.761, 0.915, 10.41], [8.84, 8.899, 12.368], [1.221, 1.483, 8.845], [6.127, 2.892, 8.399], [3.434, 6.524, 6.01], [5.279, 5.573, 12.012], [3.928, 3.719, 7.347], [5.436, 10.142, 5.615], [4.317, 1.161, 7.564], [8.194, 6.815, 6.483], [3.628, 3.622, 5.758], [8.135, 2.38, 7.074], [2.733, 6.163, 12.313], [0.884, 2.815, 6.342], [3.536, 6.479, 7.62], [10.262, 1.572, 9.467], [1.424, 10.497, 6.421], [8.848, 4.271, 8.587], [2.868, 0.084, 5.684], [5.616, 8.594, 6.179], [9.495, 3.602, 11.015], [0.703, 9.109, 6.102], [7.01, 9.319, 10.175], [3.658, 3.77, 12.683], [4.684, 10.241, 9.747], [10.112, 3.799, 6.253], [4.214, 2.38, 9.859], [3.744, 6.435, 9.249], [1.507, 2.741, 7.858], [5.325, 6.706, 9.658], [7.36, 7.175, 11.358], [3.885, 9.968, 13.096], [2.727, 7.477, 10.029], [0.522, 9.964, 13.274], [3.846, 5.19, 15.849], [10.125, 0.733, 22.247], [8.378, 10.117, 21.96], [4.404, 3.646, 18.213], [6.626, 9.795, 23.772], [8.376, 7.393, 21.768], [8.373, 2.144, 21.76], [1.268, 7.526, 19.601], [10.132, 6.177, 20.071], [4.94, 8.825, 18.239], [4.874, 8.648, 23.349], [9.941, 4.591, 16.192], [6.753, 8.673, 19.937], [1.374, 8.649, 23.353], [1.374, 4.871, 21.962], [1.624, 3.914, 18.063], [4.874, 10.118, 21.957], [8.374, 3.394, 23.346], [6.674, 6.114, 20.114], [8.375, 4.868, 21.96], [6.577, 0.881, 20.099], [8.381, 7.522, 19.619], [3.126, 2.102, 23.716], [3.129, 7.353, 23.725], [8.679, 0.276, 14.659], [6.625, 5.982, 22.251], [3.076, 1.416, 20.005], [8.488, 9.047, 15.726], [6.541, 3.357, 19.735], [4.872, 4.87, 21.961], [6.621, 7.354, 23.72], [6.624, 2.102, 23.714], [1.565, 9.11, 18.424], [5.238, 0.993, 17.832], [4.871, 7.395, 21.765], [7.425, 7.292, 15.48], [4.872, 2.144, 21.76], [10.121, 2.101, 23.719], [1.374, 10.119, 21.96], [3.124, 0.733, 22.245], [1.371, 7.397, 21.77], [8.386, 8.82, 17.901], [8.38, 2.3, 19.61], [8.376, 8.647, 23.351], [4.929, 2.074, 19.474], [3.123, 9.795, 23.773], [1.371, 2.146, 21.763], [4.873, 3.394, 23.346], [10.126, 9.794, 23.776], [10.122, 7.352, 23.728], [10.124, 10.116, 18.416], [10.124, 5.984, 22.254], [10.102, 4.983, 18.309], [1.373, 3.397, 23.348], [6.626, 0.731, 22.245], [3.123, 5.985, 22.253], [6.641, 10.064, 18.405], [0.895, 6.617, 17.803], [3.117, 6.717, 20.022], [2.435, 2.88, 15.864], [8.187, 5.434, 15.413], [5.029, 7.42, 19.626], [6.661, 4.812, 18.341], [6.624, 4.543, 23.774], [5.302, 6.3, 17.991], [10.341, 9.571, 16.465], [10.021, 8.712, 19.907], [0.479, 2.06, 14.158], [10.124, 4.542, 23.776], [1.242, 2.252, 19.569], [3.122, 4.543, 23.776], [8.347, 6.121, 18.075], [8.382, 0.824, 18.231], [9.918, 0.794, 13.558], [6.551, 9.65, 16.31], [6.613, 4.622, 16.303], [5.278, 7.676, 16.36], [2.809, 2.19, 13.828], [0.382, 2.658, 16.192], [0.677, 1.364, 17.857], [4.816, 2.223, 14.765], [7.432, 4.655, 13.874], [4.767, 0.259, 15.663], [5.407, 4.173, 14.445], [10.192, 3.518, 19.801], [3.172, 4.061, 17.002], [3.491, 8.611, 15.95], [1.516, 8.246, 16.433], [10.186, 0.962, 20.136], [9.267, 1.201, 11.993], [8.441, 3.636, 18.109], [9.981, 7.848, 14.496]]}, "structure_after_r2SCAN": {"cell_angstrom": [10.5, 10.5, 29.0], "elements": "O Si O O O O Si O O O Si O O Si O O Si Si Si O O Si O O O Si Si O Si O O O Si O O Si Si O O Si O Si O Si O O O O Si Si O O Si O O Si O O Si O O O O O O O Si O O O Si O O O Hf O O O O O Hf O O Hf O O Hf O O O Hf O O O Hf O O O Hf O Hf O O O O O O O O O O O Hf O O Hf Hf Hf O O Hf O O Hf Hf Hf Hf Hf Hf Hf O O O Hf Hf Hf O O O O O O Hf O O O Ge O O Lu Lu Lu O O O Lu Lu O Ge O Lu O O O O", "tags": "010010001011001101110100101100110100100110001000000100100001011101101111112212221112112212212112212111222112122222112122222121222111111121111212111111111111111111111", "positions_angstrom": [[7.891, 5.193, 6.362], [9.28, 2.041, 10.563], [6.822, 0.282, 8.092], [1.609, 0.13, 8.043], [2.132, 1.136, 10.168], [0.536, 1.276, 5.921], [8.693, 3.921, 7.027], [8.406, 7.182, 8.064], [3.19, 8.804, 12.332], [0.491, 7.145, 7.956], [8.827, 4.753, 10.1], [7.842, 1.832, 9.882], [2.058, 3.404, 5.413], [9.74, 7.282, 9.002], [9.752, 6.08, 10.1], [5.318, 9.71, 13.794], [4.563, 2.6, 8.301], [2.39, 7.633, 11.59], [3.786, 5.118, 11.665], [7.251, 4.909, 10.408], [5.439, 8.671, 7.796], [10.366, 8.546, 12.95], [3.94, 5.146, 5.274], [1.858, 6.798, 5.683], [3.564, 5.084, 10.035], [4.308, 0.776, 5.972], [6.345, 6.164, 10.828], [0.801, 7.798, 11.858], [6.03, 9.64, 8.946], [7.02, 7.79, 5.89], [3.059, 0.306, 14.296], [3.902, 0.787, 12.013], [7.302, 1.797, 8.358], [9.458, 8.6, 9.876], [4.41, 7.724, 5.528], [0.564, 7.515, 6.36], [8.196, 8.58, 10.936], [9.622, 7.086, 5.732], [4.414, 2.258, 5.224], [3.75, 0.911, 10.401], [8.898, 8.951, 12.339], [1.221, 1.483, 8.845], [6.127, 2.892, 8.399], [3.434, 6.524, 6.01], [5.309, 5.714, 12.009], [3.928, 3.719, 7.347], [5.436, 10.142, 5.615], [4.317, 1.161, 7.564], [8.194, 6.815, 6.483], [3.628, 3.622, 5.758], [8.135, 2.38, 7.074], [2.745, 6.202, 12.256], [0.884, 2.815, 6.342], [3.536, 6.479, 7.62], [10.223, 1.609, 9.327], [1.424, 10.497, 6.421], [8.848, 4.271, 8.587], [2.868, 0.084, 5.684], [5.616, 8.594, 6.179], [9.505, 3.593, 10.993], [0.703, 9.109, 6.102], [7.015, 9.362, 10.181], [3.78, 3.793, 12.499], [4.675, 10.238, 9.734], [10.112, 3.799, 6.253], [4.19, 2.378, 9.847], [3.816, 6.497, 9.223], [1.507, 2.741, 7.858], [5.402, 6.758, 9.618], [7.428, 7.221, 11.33], [3.909, 10.012, 13.134], [2.838, 7.566, 10.006], [0.61, 9.952, 13.271], [4.156, 5.402, 15.509], [10.386, 1.159, 21.912], [8.639, 10.542, 21.625], [4.502, 3.902, 17.886], [6.887, 10.22, 23.436], [8.637, 7.819, 21.433], [8.634, 2.569, 21.425], [1.521, 7.924, 19.259], [10.399, 6.576, 19.744], [5.176, 9.123, 17.862], [5.136, 9.073, 23.014], [10.191, 5.009, 15.821], [6.967, 9.04, 19.65], [1.635, 9.075, 23.017], [1.635, 5.296, 21.627], [1.841, 4.328, 17.804], [5.135, 10.544, 21.622], [8.635, 3.82, 23.011], [6.962, 6.495, 19.773], [8.636, 5.294, 21.625], [6.852, 1.289, 19.784], [8.634, 7.898, 19.315], [3.387, 2.528, 23.381], [3.39, 7.779, 23.39], [8.72, 0.572, 14.425], [6.886, 6.408, 21.916], [3.319, 1.786, 19.712], [8.555, 9.36, 15.524], [6.83, 3.741, 19.294], [5.134, 5.295, 21.626], [6.882, 7.78, 23.384], [6.885, 2.528, 23.379], [1.776, 9.472, 18.026], [5.416, 1.299, 17.617], [5.132, 7.82, 21.43], [7.528, 7.636, 15.15], [5.134, 2.569, 21.425], [10.382, 2.527, 23.384], [1.635, 10.544, 21.624], [3.385, 1.159, 21.91], [1.632, 7.822, 21.435], [8.583, 9.157, 17.625], [8.654, 2.66, 19.264], [8.637, 9.072, 23.016], [5.163, 2.483, 19.178], [3.384, 10.221, 23.437], [1.632, 2.572, 21.427], [5.134, 3.82, 23.011], [10.387, 10.219, 23.44], [10.383, 7.777, 23.393], [10.39, 10.494, 18.076], [10.385, 6.41, 21.919], [10.396, 5.347, 18.004], [1.634, 3.822, 23.013], [6.888, 1.157, 21.909], [3.384, 6.41, 21.918], [6.87, 10.419, 18.162], [1.126, 6.974, 17.488], [3.364, 7.1, 19.694], [2.44, 3.279, 15.569], [8.52, 5.88, 14.954], [5.279, 7.748, 19.272], [7.026, 5.215, 17.954], [6.885, 4.968, 23.439], [5.536, 6.563, 17.675], [10.46, 9.941, 16.113], [10.276, 9.106, 19.574], [0.618, 2.182, 13.941], [10.385, 4.967, 23.441], [1.5, 2.658, 19.253], [3.384, 4.968, 23.441], [8.645, 6.487, 17.761], [8.618, 1.166, 17.9], [10.083, 0.875, 13.427], [6.753, 10.045, 16.066], [6.967, 4.988, 15.943], [5.409, 7.87, 15.979], [2.928, 2.335, 13.717], [0.354, 2.985, 15.91], [0.936, 1.745, 17.543], [4.948, 2.432, 14.652], [7.723, 4.963, 13.513], [4.9, 0.527, 15.601], [5.704, 4.357, 14.249], [10.436, 3.907, 19.518], [3.328, 4.369, 16.666], [3.558, 8.616, 15.647], [1.581, 8.513, 16.039], [10.444, 1.35, 19.797], [9.494, 1.107, 11.81], [8.817, 3.925, 17.695], [10.092, 7.786, 14.367]]}, "run_times": ["melt and quench of 2 cells with the learned potential PET-MAD, 64 runs (165 atoms): 2,014 to 6,081 s each on 4 vCPUs (AMD EPYC, Intel Xeon).", "r²SCAN relaxation, 128 runs (165 atoms): 111 to 1,196 s each on 16 vCPUs (AMD EPYC, Intel Xeon).", "HSE06 single point, 4 runs (165 atoms): 721 to 975 s each on 16 vCPUs (AMD EPYC, Intel Xeon)."]}